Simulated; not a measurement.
{"formula": "La2IBr2", "space_group": "C2/m", "property": "orbital make-up of the electronic states", "method": {"name": "r²SCAN+rVV10, with Löwdin's projections of the states", "program": "our DFT code", "known_error": "In our tests on 61 crystals, our DFT code and VASP agreed within 0.05 eV on a centre and 1 point on a share nine times in ten, but another choice of orbitals often changes a share by 10 to 60% of itself, and typically moves a centre by 0.1 eV, or by 0.3 for an early metal's d and 0.7 for a metal's p."}, "notes": ["Our DFT code projects the states on free atoms' orbitals, made orthogonal by Löwdin's method, and our own script averages over energy, so counts and shares are approximate.", "A shell's centre is the mean energy of the middle 80% of its filled states, over all its element's atoms, and its marks are the means around their 10% and 90% points. Its count includes its share of the bonds, so a formally empty shell has one too.", "Energies are from the Fermi level, and states are counted down to −12 eV, or −17 for La 5d, I 5p and Br 4p. A shell may have gaps between its marks, so its centre is a mean and needn't be a level. Weight in a distant band can pull a mark far out, and the centre too.", "Densities of states are of both spins, and are converged to about 5%, except beside narrow peaks and in dips. Those at the Fermi level are averaged over about 0.1 eV, so beside a steep edge they take in its tail.", "The rest of the states lies in shells that aren't named, such as most elements' outer s, or in no orbital, as between the atoms. Most metals' empty p shells aren't projected on, so their neighbours' counts and shares take in part of that weight.", "The d shell of La is wide enough to take in part of the neighbours' states, so its weight in the filled states and at the Fermi level can be too high.", "The f shell of La is empty in the free atom, so its count is mixed in from other states, and its weight in the filled states and at the Fermi level depends much on the projection.", "These states are calculated without spin–orbit coupling, which would split Br 4p and I 5p.", "The remaining notes are on the crystal's structure and ground state.", "Without a U, r²SCAN+rVV10 can turn an insulating oxide or halide with moments into a metal.", "r²SCAN+rVV10 can give a metal moments that are too large, or that the real one lacks, and can choose the wrong order."], "caution": "The crystal's structure or ground state is in some doubt; see the notes after the results.", "values": {"filled_shells": {"La 5d": {"electrons_per_atom": 2.1, "centre_eV": -2.73, "lower_mark_eV": -6.7, "upper_mark_eV": -0.3}, "La 4f": {"electrons_per_atom": 0.2, "centre_eV": -2.32, "lower_mark_eV": -6.1, "upper_mark_eV": -0.2}, "I 5p": {"electrons_per_atom": 5.3, "centre_eV": -4.3, "lower_mark_eV": -5.4, "upper_mark_eV": -3.6}, "Br 4p": {"electrons_per_atom": 5.1, "centre_eV": -6.0, "lower_mark_eV": -6.7, "upper_mark_eV": -5.0}}, "states_at_the_fermi_level_per_eV_per_atom": 0.42, "mean_states_per_eV_per_atom_in_ranges_from_the_fermi_level": {"−1.5 to 0 eV": 0.39, "−0.3 to 0 eV": 0.44, "0 to 0.3 eV": 0.59, "0 to 1.5 eV": 2.3}, "shares_at_the_fermi_level_percent": {"La 5d": 76, "La 4f": 13, "Br 4p": 3, "I 5p": 2, "the rest": 6}, "states_at_the_fermi_level_per_eV_per_atom_of_its_element": {"La 5d": 0.79, "La 4f": 0.14, "I 5p": 0.044, "Br 4p": 0.028}}, "structure": {"cell": {"a": 13.483, "b": 5.982, "c": 8.666, "beta": 108.41}, "sites": [["La", "4i", 0.0059, 0, 0.286], ["La", "4i", 0.3531, 0, 0.4298], ["I", "4i", 0.1702, 0, 0.0785], ["Br", "4i", 0.1895, 0, 0.6118], ["Br", "4i", 0.4996, 0, 0.2185]], "relaxed_in": "r²SCAN+rVV10", "starting_structure": "a calculated one from the Alexandria database"}, "ground_state": {"method": "r²SCAN+rVV10", "program": "our DFT code", "energy_above_hull_meV_per_atom": 43, "magnetic_order": "ferromagnetic", "kind_of_order_is_decided_in_this_method": false}, "notes_on_the_results": {"notes": ["Within 1.5 eV of the Fermi level the density of states, per eV and atom and averaged over about 0.1 eV, is highest (10.64) at the upper end of that range. Within 1.5 eV of the Fermi level it is lowest (0.18) at the lower end of that range.", "The remaining notes are on the crystal's structure and ground state.", "The magnetic order is undecided, since the lowest states are too close to rank with confidence."]}, "run_times": {"this_property": ["Our DFT code, r²SCAN+rVV10 single point with density of states, 2 runs (10 atoms, 1,152-point k-mesh for the density of states, spin-polarised): 3.0 min (245 k-points) and 5.6 min (700 k-points) on 16 vCPUs (Intel Xeon)."]}}